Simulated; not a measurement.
{"formula": "InSe", "space_group": "P6_3/mmc", "property": "Bader charges", "method": {"name": "r²SCAN+rVV10, with Bader's analysis of the density", "program": "our DFT code", "known_error": "In our tests on over 100 crystals, our DFT code's and VASP's mean charges of an element differed by 0.01 e in the median, and by about 0.3 e at most, in perchlorates, where our DFT code's match a calculation with all the electrons."}, "notes": ["A Bader charge is not an oxidation state: in a salt it's usually smaller, and in an alloy it also counts how the atoms share the space.", "Our own script averages the atoms' charges, and gives any maximum of the density on a bond between two like atoms of a non-metal or metalloid to those atoms."], "caution": "The crystal's structure or ground state is in some doubt; see the notes after the results.", "values": {"mean_charges_e": {"In": 0.77, "Se": -0.77}, "mean_basin_volumes_Å3": {"In": 24.5, "Se": 34.6}}, "structure": {"cell": {"a": 4.017, "c": 16.929}, "sites": [["In", "4f", "1/3", "2/3", 0.1677], ["Se", "4f", "1/3", "2/3", 0.5928]], "relaxed_in": "r²SCAN+rVV10", "starting_structure": "a calculated one from the Materials Project"}, "ground_state": {"method": "r²SCAN+rVV10", "program": "our DFT code", "energy_above_hull_meV_per_atom": 0, "magnetic_order": "none"}, "notes_on_the_results": {"notes": ["The remaining notes are on the crystal's structure and ground state.", "At its size, the gap in r²SCAN+rVV10 is typically 20 to 40% too narrow, by our tests, and can be under half the real one."]}, "run_times": {"this_property": ["Our DFT code, r²SCAN+rVV10 single point with Bader charges (8 atoms, 243 k-points): 11 s on 4 vCPUs (AMD EPYC)."]}}